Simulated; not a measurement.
{"formula": "LaRh2Bi2", "space_group": "P4/nmm", "property": "Bader charges", "method": {"name": "r²SCAN, with Bader's analysis of the density", "program": "our DFT code", "known_error": "In our tests on over 100 crystals, our DFT code's and VASP's mean charges of an element differed by 0.01 e in the median, and by about 0.3 e at most, in perchlorates, where our DFT code's match a calculation with all the electrons."}, "notes": ["Sites are numbered by element in the order of the structure's list, and are given only where an element's atoms differ by 0.05 e or more.", "A Bader charge is not an oxidation state: in a salt it's usually smaller, and in an alloy it also counts how the atoms share the space.", "Our own script averages the atoms' charges, and gives any maximum of the density on a bond between two like atoms of a non-metal or metalloid to those atoms.", "Electrons between the atoms, as in an electride, count as an atom's unless the density has a maximum there.", "The values leave out spin–orbit coupling.", "The remaining notes are on the crystal's structure and ground state.", "The magnetic orders were compared without spin–orbit coupling, which is strong on Rh, and can change which is lowest."], "caution": "The crystal's structure or ground state is in some doubt; see the notes after the results.", "structure": {"origin_choice": 2, "cell": {"a": 4.683, "c": 10.774}, "sites": [["La", "2c", 0.25, 0.25, 0.2395], ["Rh", "2a", 0.75, 0.25, 0], ["Rh", "2c", 0.25, 0.25, 0.6267], ["Bi", "2b", 0.75, 0.25, 0.5], ["Bi", "2c", 0.25, 0.25, 0.8703]], "relaxed_in": "r²SCAN", "starting_structure": "a guess, made by putting other elements into another crystal's structure, and relaxing or resizing it with learned potentials"}, "values": {"mean_charges_e": {"La": 1.58, "Rh": -0.79, "Bi": 0.0}, "charges_of_unlike_sites_e": {"Rh1": -0.68, "Rh2": -0.9, "Bi1": 0.07, "Bi2": -0.07}, "mean_basin_volumes_Å3": {"La": 23.9, "Rh": 22.2, "Bi": 25.0}}, "ground_state": {"method": "r²SCAN", "program": "our DFT code", "energy_above_hull_meV_per_atom": 26, "magnetic_order": "ferromagnetic", "kind_of_order_is_decided_in_this_method": false}, "notes_on_the_results": {"notes": ["The remaining notes are on the crystal's structure and ground state.", "Another structure of this formula, one from Alexandria in space group P2_1/m, lies 12 meV per atom below the crystal.", "The magnetic order is undecided, since the lowest states are too close to rank with confidence. DFT often gives a metal weak moments that the real one lacks, so this one's may not be real."]}, "run_times": {"this_property": ["Our DFT code, r²SCAN single point with Bader charges (10 atoms, 512 k-points, spin-polarised): 30 s on 16 vCPUs (AMD EPYC)."]}}